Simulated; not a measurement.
{"formula": "TaVF6", "space_group": "R-3m", "property": "refractive index and optical absorption", "method": {"name": "r²SCAN+U by independent particles, moved to HSE06's gap, without excitons, local fields, phonons or spin–orbit coupling", "program": "dft", "known_error": "We have no test on magnets, and in our tests on 54 other crystals with direct gaps over 1.2 eV, it missed the refractive index measured below the gap by 3% on average."}, "notes": ["Spin–orbit coupling, which is left out, may change the gap and this spectrum.", "HSE06 can hold up moments and open a false gap in a compound that is really a metal, as many with one d electron or a mixed valence are.", "The onsets share the error of HSE06's gap. In our tests on 44 magnetic insulators of 3d metals, HSE06 missed the measured gap, mostly an edge of absorption, by 0.7 eV on average, and was usually too wide.", "Coordinates of k are in the reciprocal axes of the conventional cell.", "The remaining notes are on the crystal's structure and ground state.", "With spin–orbit coupling a gap in r²SCAN+U is usually too narrow, so it needn't be nearer the real one than the gap without.", "The magnetic orders were compared without spin–orbit coupling, which is strong on Ta, and can change which is lowest.", "r²SCAN+U can choose the wrong magnetic order, or give one to a crystal that really has none."], "caution": "Some of these results are doubtful; see the notes after them.", "structure": {"cell": {"a": 5.892, "c": 13.105}, "sites": [["Ta", "3a", 0, 0, 0], ["V", "3b", 0, 0, 0.5], ["F", "18h", 0.1664, 0.8336, 0.5896]], "relaxed_in": "r²SCAN+U (U = 1 eV on V)", "starting_structure": "a calculated one from the Alexandria database"}, "values": {"refractive_index_at_long_wavelengths": 1.56, "electronic_permittivity": 2.43, "refractive_index_at_589_nm": 1.67, "refractive_index_at_589_nm_by_polarisation": {"across c": 1.68, "along c": 1.65}, "birefringence_at_long_wavelengths": 0.01, "birefringence_at_589_nm": 0.033, "abbe_number": null, "onset_of_direct_absorption_at_1_per_μm_eV": 2.3, "onset_above_band_gap_eV": 0.21, "onset_of_direct_absorption_at_10_per_μm_eV": 2.31, "direct_absorption_at_589_nm_per_μm": 0, "efficiency_of_an_ideal_solar_cell_0.5_μm_thick_by_direct_absorption_percent": 4.6}, "ground_state": {"method": "r²SCAN+U", "program": "dft", "energy_above_hull_meV_per_atom": 82, "magnetic_order": "ferrimagnetic"}, "notes_on_the_results": {"notes": ["Every transition is moved up by 1.25 eV, which makes the least direct gap 2.30 eV, as in HSE06. The band gap in HSE06 is 2.08 eV, and without phonons nothing is absorbed between the two.", "The transition across r²SCAN+U's least direct gap, at the zone-boundary point k = (0, 0.5, 1), is forbidden or nearly so: its Kane energy 2|p|²/m is under 0.01 eV. No transition at that point up to 3.0 eV higher has a mean Kane energy of 1 eV. But absorption is strong just above that gap, so the transition across the least direct gap doesn't describe the edge.", "Up to 9 eV, the mean ε₂, smoothed, has peaks of 4.0 at 3.8 eV, 1.0 at 4.6 eV and 0.68 at 5.4 eV.", "The mean index doesn't rise from 656 nm to 486, where it is 1.62 and 1.51, so it has no Abbe number.", "Sunlight (AM1.5G) offers 12.8 mA/cm² above the band gap of 2.08 eV, of which a film 500 nm thick on a mirror, with no reflection at its front, absorbs 2.9 by direct transitions. With only the radiative loss of a perfect absorber with that gap, a film's efficiency would be 4.6%. That is as uncertain as the absorption near the edge.", "The shift exceeds the gap that it corrects, so the strength of the absorption near the edge is uncertain. Where that absorption is strong, the index is uncertain too, even at long wavelengths. In a magnet one shift for all transitions is crude, and those within an ion's own shell, which colour many such crystals, are missing.", "The remaining notes are on the crystal's structure and ground state.", "Another structure of this formula, one built by analogy with a form of NbVF₆, in space group P-1, lies 7 meV per atom below the crystal.", "The crystal has moments on Ta, which has no U, and in our tests on such compounds the gap in r²SCAN+U was typically a third of HSE06's."]}, "run_times": {"this_property": ["HSE06 single point with band energies (8 atoms, 4×4×4 k-mesh, bands at 1 k-point, spin-polarised): 20 s on 16 vCPUs (AMD EPYC).", "r²SCAN+U single point with independent-particle optics, 2 runs (8 atoms, 7×7×7 k-mesh, spin-polarised): 31 s (1 k-point for the optics, 22 empty bands) and 3.9 min (38 empty bands) on 4 vCPUs (AMD EPYC).", "Together these used 23 vCPU-minutes."]}}